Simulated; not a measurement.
{"fragment": "SiOC(CF3)(CHC(CF3)(O))", "formula": "SiC5HO2F6", "face": "Ru(0001)", "about": "Part of a network of reactions for the thermal atomic layer deposition of Ru on itself. The slab was cut from the crystal at rev-vdW-DF2's lattice (a = 2.711, c = 4.276 Å), and is 6.4 Å thick, with its lowest 50% of atoms held. In rev-vdW-DF2's tests of this slab with Cl, CO and an adatom, a finer k-mesh than the energies' moved an energy of adsorption by up to 0.01 eV (0.5%), a wider cell (where the site was the same) by 0.01 eV (0.6%), and more held layers by 0.07 eV (3.3%), where the percentages are of those energies' mean size.", "method": "Plane-wave PAW DFT. rev-vdW-DF2 made the structures and vibrations, from starts that learned potentials proposed, and r²SCAN+rVV10, optB88-vdW and RPBE are single points on those structures. optB88-vdW is close kin to rev-vdW-DF2, so their agreement shows little, and RPBE has no dispersion, so it binds large fragments too weakly. A star marks what is adsorbed. Each fragment is alone in its cell on a clean face, where a film that grows is crowded and rough. Energies are electronic, with no zero-point energy unless they say so. The slab is Ru100, with its lowest 50 atoms held, in a cell of 1.59 nm² by 25 Å, with a dipole correction. Its k-mesh is 2×2 shifted for structures and 3×3 shifted for energies, which are extrapolated from a Gaussian smearing of 0.2 eV. Each energy had a search for lower electronic states. rev-vdW-DF2's also tested for a magnet, and the other methods have spin only where it found one. Free molecules and solids were relaxed in rev-vdW-DF2 too, in cells and meshes of their own, and each method has one cutoff for them and the slab. Atoms count as bonded within 1.22 times the sum of their covalent radii plus 0.1 Å, and hollows of different stacking aren't told apart. Wavenumbers are with the slab held still, so by the reduced mass the stretch of a bond to one of its atoms is too low, by up to about half where that atom is much the lighter.", "search": "The learned potential PET-MAD relaxed 112 starts, which were made by docking it at random sites. It then tried 96 changes to the lowest. Another learned potential relaxed 144 more starts. DFT relaxed 4 of the proposed structures.", "known_errors": ["Against 9 binding energies of H, O and small molecules on Ru, Rh and Ir, derived from measurements, the mean absolute error was 0.33 eV (29% of the mean size) in rev-vdW-DF2, 0.49 (43%) in r²SCAN+rVV10, 0.33 (29%) in optB88-vdW and 0.29 (25%) in RPBE. In rev-vdW-DF2, all of them were too strong. RPBE's error is mostly that of NH₃ and two alkanes, which it binds too weakly or not at all. In rev-vdW-DF2, 7 differences between them of over 0.2 eV (0.61 on average) were 25% off, and 100% had the right sign. So rev-vdW-DF2 missed our pass mark (0.2 eV and 25%, with differences under 50% off and 85% right in sign). Trends between faces are barely tested. No measured case had a halogen, a precursor or a large ligand, or was on Mo or a compound.", "A random 75 early fragments were searched again, about three times as hard and from another seed. In rev-vdW-DF2 that found a state over 0.1 eV lower (3% of a mean formation energy) in 6 of them, by at most 0.8 eV. The larger ones among them had had about 50 to 65 starts on PET-MAD, where later ones have 112."], "first_starts_that_became_something_else_on_PET-MAD": {"cyclo[C(CF3)(CHC(CF3)(O))OSi]*": 22, "cyclo[C(CF3)CHC(CF3)OSiO]*": 4, "hfac* + Si*": 4, "SiOC(CF3)(CHC(CF)(O))* + 2 F*": 1, "others": 6}, "formation_energy_eV": {"reaction": "2 H2O(g) + 5 CH4(g) + SiH4(g) + 6 HF(g) → SiOC(CF3)(CHC(CF3)(O))* + 16.5 H2(g)", "rev-vdW-DF2": 6.39, "r²SCAN+rVV10": 6.64, "optB88-vdW": 6.24, "RPBE": 10.46, "range": "4.22 eV, 57% of their mean size (0.40 eV without RPBE)", "signs": "agree"}, "in_rev-vdW-DF2": {"bonded": "O to 2 Ru; C to 1 Ru (×2); C to 2 Ru; Si to 3 Ru", "bonds_to_the_slab_Å": {"O1–Ru(s)": [2.21, 2.22], "C2–Ru(s)": [2.12], "C3–Ru(s)": [2.47, 2.47], "C5–Ru(s)": [2.2], "Si7–Ru(s)": [2.31, 2.38, 2.43]}, "own_bonds_Å": {"O1–C2": 1.39, "C2–C3": 1.46, "C3–C5": 1.46, "C5–O6": 1.43, "O6–Si7": 1.68, "C5–C8": 1.53, "C8–F9": 1.35, "C8–F10": 1.37, "C8–F11": 1.36, "C2–C12": 1.52, "C12–F13": 1.38, "C12–F14": 1.35, "C12–F15": 1.35}, "bader_charge_e": -0.51, "bader_charges_e": {"O1": -0.96, "C2": 0.45, "C3": -0.12, "C5": 0.38, "O6": -1.27, "Si7": 1.27, "C8": 1.73, "F9": -0.61, "F10": -0.65, "F11": -0.64, "C12": 1.72, "F13": -0.64, "F14": -0.61, "F15": -0.64}, "work_function_eV": {"clean": 5.29, "with_it": 5.47}, "d_band_centre_of_the_bonded_atoms_when_clean_eV": -1.46, "largest_move_of_a_slab_atom_Å": 0.16, "wavenumbers_cm-1": "42 56 58 65 69 83 116 145 186 203 208 222 251 280 298 327 330 361 373 409 447 478 510 540 548 599 619 675 708 729 757 818 872 926 967 1031 1060 1070 1093 1132 1165 1205 1212 1368 3044", "poses_and_their_eV_above_it_on_the_structures_mesh": [["O to 2 Ru; C to 1 Ru (×2); C to 2 Ru; Si to 3 Ru", 0.0], ["O to 1 Ru (×2); C to 1 Ru (×3); Si to 3 Ru", 0.24], ["O to 1 Ru (×2); C to 1 Ru (×3); Si to 3 Ru", 0.26], ["O to 1 Ru; C to 1 Ru (×3); Si to 3 Ru", 0.27]], "structure_Å": "O1 0.00 0.00 1.79; C2 0.02 -1.37 2.02; C3 1.28 -2.09 2.13; H4 1.17 -3.12 2.49; C5 2.60 -1.50 2.30; O6 2.65 -0.18 2.84; Si7 2.88 1.04 1.70; C8 3.56 -2.33 3.17; F9 3.25 -2.22 4.48; F10 3.51 -3.66 2.87; F11 4.85 -1.93 3.02; C12 -1.06 -1.80 3.00; F13 -2.32 -1.47 2.58; F14 -0.89 -1.21 4.20; F15 -1.06 -3.14 3.20; Ru(s) -1.29 0.38 0.02; Ru(s) 1.27 0.37 0.02; Ru(s) 0.02 -2.02 0.01; Ru(s) 2.76 -1.93 0.15; Ru(s) 4.24 0.32 -0.02; Ru(s) 2.74 2.77 0.08"}, "run_times": ["a search for a fragment's poses with the learned potential PET-MAD (115 atoms): 872 s on 16 vCPUs (AMD EPYC).", "relaxations with a learned potential, and not DFT (115 atoms): 24 s on one shared H100.", "rev-vdW-DF2 relaxation of a slab, 5 runs (100 to 115 atoms): 82 to 411 s each on 16 vCPUs (AMD EPYC).", "rev-vdW-DF2 single point on a slab, with a search for lower electronic states, 2 runs (100 atoms): 47 to 779 s each on 16 vCPUs (AMD EPYC).", "r²SCAN+rVV10 single point on a slab, with a search for lower electronic states, 2 runs (100 to 115 atoms): 266 to 1,808 s each on 16 vCPUs (AMD EPYC, Intel Xeon).", "optB88-vdW single point on a slab, with a search for lower electronic states, 2 runs (100 to 115 atoms): 78 to 285 s each on 16 vCPUs (AMD EPYC, Intel Xeon).", "RPBE single point on a slab, with a search for lower electronic states, 2 runs (100 to 115 atoms): 54 to 149 s each on 16 vCPUs (AMD EPYC, Intel Xeon).", "a run of the DFT code that needed more memory (115 atoms): 1,579 s on 16 vCPUs (Intel Xeon).", "rev-vdW-DF2 single point on a slab, with a search for lower electronic states (115 atoms): 1,196 s on 32 vCPUs (Intel Xeon).", "rev-vdW-DF2 force constants of an adsorbate by finite differences in the DFT code, 3 runs (115 atoms): 1,125 to 1,377 s each on 16 vCPUs (AMD EPYC, Intel Xeon)."]}